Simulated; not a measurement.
{"formula": "Na2CuCl4", "space_group": "C2/m", "property": "magnetic ground state among collinear orders", "method": {"name": "r²SCAN+U (U = 3 eV on Cu)", "program": "dft", "known_error": "It can choose the wrong order, or give one to a crystal that really has none, and on three antiferromagnets of divalent Cu in our tests, r²SCAN with a U made the strongest coupling 1.3 to 1.9 times the measured one. Its competing phases and elements may have used any of our builds. Put on one zero, their energies agreed within 0.13 meV per atom in nine of ten, but about one magnetic run in fifty ended in another state."}, "notes": ["The moments are spins alone, and a site's is that within a sphere whose radius is about 0.4 of its atom's shortest bond.", "A label such as Cl1 counts that element's sites, in the structure's order.", "In our tests on five chlorides and bromides, the gap in r²SCAN with a U was up to 1.5 eV too narrow."], "caution": "Some of these results are doubtful; see the notes after them.", "structure": {"cell": {"a": 7.979, "b": 10.749, "c": 3.877, "beta": 90.78}, "sites": [["Na", "4e", 0.25, 0.25, 0], ["Cu", "2c", 0, 0, 0.5], ["Cl", "4h", 0, 0.2184, 0.5], ["Cl", "4i", 0.2199, 0, 0.8851]], "relaxed_in": "r²SCAN+U (U = 3 eV on Cu)", "starting_structure": "a calculated one, made by putting other elements into a structure from the Materials Project or the Crystallography Open Database and relaxing it with the learned potential PET-OMat"}, "values": {"magnetic_order": "antiferromagnetic", "kind_of_order_is_decided_in_this_method": true, "net_moment_μB_per_formula_unit": 0.0, "site_moments_μB": {"Cu": [0.6, -0.6], "Cl1": [0.08, -0.08], "Cl2": [0.08, -0.08]}, "list_of_orders": [{"order": "the ground state's order (spins opposed in all of the Cu–Cu pairs at 3.88 Å and none at 6.69 Å)", "energy_meV_per_magnetic_atom": -1.1}, {"order": "spins opposed in none of the Cu–Cu pairs at 3.88 Å and all at 6.69 Å", "energy_meV_per_magnetic_atom": -1.0}, {"order": "spins opposed in none of the Cu–Cu pairs at 3.88 Å and half at 6.69 Å", "energy_meV_per_magnetic_atom": -0.7}, {"order": "spins opposed in all of the Cu–Cu pairs at 3.88 Å and half at 6.69 Å", "energy_meV_per_magnetic_atom": -0.5}, {"order": "parallel spins", "energy_meV_per_magnetic_atom": 0}]}, "ground_state": {"method": "r²SCAN+U", "program": "dft", "energy_above_hull_meV_per_atom": 15}, "notes_on_the_results": {"notes": ["By their coarse meshes of k-points, the list's energies can be several meV off.", "Spins are opposed in all of the Cu–Cu pairs at 3.88 Å. The spins form alternating (001) layers, 3.9 Å apart.", "This is the lowest state found from seven collinear starts. The list's distances and energies, per Cu, are from rougher runs with fewer k-points, on the structure relaxed from parallel spins. With the full k-points, and relaxed only where that promised a gain, this state lies 1.1 meV per Cu below parallel spins. Relaxing this order promised next to no gain, so its structure is the one to which the parallel start relaxed. The list leaves out further states, from −0.3 up.", "The electrons with a U may settle in several states, and this is the lowest that a search found in this cell."]}}